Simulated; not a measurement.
{"formula": "KBi3O4Br2", "space_group": "Amm2", "property": "orbital make-up of the electronic states", "method": {"name": "r²SCAN, with Löwdin's projections of the states", "program": "our DFT code", "known_error": "In our tests on 61 crystals, our DFT code and VASP agreed within 0.05 eV on a centre and 1 point on a share nine times in ten, but another choice of orbitals often changes a share by 10 to 60% of itself, and typically moves a centre by 0.1 eV, or by 0.3 for an early metal's d and 0.7 for a metal's p."}, "notes": ["Our DFT code projects the states on free atoms' orbitals, made orthogonal by Löwdin's method, and our own script averages over energy, so counts and shares are approximate.", "A shell's centre is the mean energy of the middle 80% of its filled states, over all its element's atoms, and its marks are the means around their 10% and 90% points. Its count includes its share of the bonds, so a formally empty shell has one too.", "What a shell has below the lowest energy that is counted, as in the 2s bands of N, O and F, is left out, so its count can be short.", "Energies are from the valence-band top, and states are counted down to −12 eV, or −17 for K 3p and Bi 6s. A shell may have gaps between its marks, so its centre is a mean and needn't be a level. Weight in a distant band can pull a mark far out, and the centre too.", "The shares of the highest filled and the lowest empty state are means over any states that are degenerate with them. Those within 0.3 eV can differ, since a flatter band nearby can outweigh that state.", "The rest of the states lies in shells that aren't named, such as most elements' outer s, or in no orbital, as between the atoms. Most metals' empty p shells aren't projected on, so their neighbours' counts and shares take in part of that weight.", "These states are calculated without spin–orbit coupling, which would split Bi 6p and Br 4p.", "The remaining notes are on the crystal's structure and ground state.", "With spin–orbit coupling a gap in r²SCAN is usually too narrow, so it needn't be nearer the real one than the gap without."], "structure": {"cell": {"a": 5.625, "b": 5.616, "c": 13.19}, "sites": [["K", "2a", 0, 0, 0], ["Bi", "2a", 0, 0, 0.2909], ["Bi", "2b", 0.5, 0, 0.4564], ["Bi", "2b", 0.5, 0, 0.7899], ["O", "8f", 0.2616, 0.2381, 0.3709], ["Br", "2a", 0, 0, 0.6403], ["Br", "2b", 0.5, 0, 0.1285]], "relaxed_in": "r²SCAN", "starting_structure": "a calculated one, made by putting other elements into a structure from the Materials Project or the Crystallography Open Database and relaxing it with the learned potential PET-OMat"}, "values": {"filled_shells": {"K 3p": {"electrons_per_atom": 6.0, "centre_eV": -11.35, "lower_mark_eV": -11.4, "upper_mark_eV": -11.3}, "Bi 6s": {"electrons_per_atom": 1.7, "centre_eV": -8.21, "lower_mark_eV": -9.9, "upper_mark_eV": -1.1}, "Bi 6p": {"electrons_per_atom": 1.4, "centre_eV": -3.04, "lower_mark_eV": -4.4, "upper_mark_eV": -1.1}, "O 2p": {"electrons_per_atom": 5.0, "centre_eV": -2.17, "lower_mark_eV": -5.4, "upper_mark_eV": -0.5}, "Br 4p": {"electrons_per_atom": 5.6, "centre_eV": -1.18, "lower_mark_eV": -2.6, "upper_mark_eV": -0.5}}, "shares_within_0.3_eV_of_the_valence_band_top_percent": {"O 2p": 50, "Br 4p": 27, "Bi 6s": 14, "Bi 6p": 6, "the rest": 2}, "shares_within_0.3_eV_of_the_conduction_band_bottom_percent": {"Bi 6p": 75, "Br 4p": 4, "O 2p": 3, "Bi 6s": 3, "the rest": 15}, "shares_of_the_highest_filled_state_percent": {"O 2p": 46, "Br 4p": 30, "Bi 6s": 16, "Bi 6p": 6, "the rest": 2}, "shares_of_the_lowest_empty_state_percent": {"Bi 6p": 75, "Bi 6s": 5, "O 2p": 4, "Br 4p": 2, "the rest": 15}}, "ground_state": {"method": "r²SCAN", "program": "our DFT code", "energy_above_hull_meV_per_atom": 8, "magnetic_order": "none"}, "notes_on_the_results": {"notes": ["The highest energy at which K 3p holds most of the states is −11.30 eV, and the next band begins 1.10 eV above that.", "The remaining notes are on the crystal's structure and ground state.", "The crystal lies 8 meV per atom above another structure of this formula, one built by analogy with a form of LiBi₃O₄Br₂, in space group Cmcm.", "Without spin–orbit coupling, a wide gap in r²SCAN of an oxide of Bi is typically within about 10% of the measured edge of absorption."]}, "run_times": {"this_property": ["Our DFT code, r²SCAN single point with density of states (10 atoms, 5×5×5 k-mesh, 1,210-point k-mesh for the density of states): 52 s on 16 vCPUs (Intel Xeon)."]}}